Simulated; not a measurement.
{"formula": "MnV(PO4)2F2", "space_group": "P-1", "property": "lattice thermal conductivity", "of": {"temperature_K": 300}, "method": {"name": "the phonons' Boltzmann equation with three-phonon, four-phonon and isotope scattering but none by spins, and wave-like tunnelling between branches, on forces from r²SCAN+U", "program": "The DFT code, phono3py 4.13 and FourPhonon 1.3, with our own scripts for the force constants", "known_error": "In our test of r²SCAN near 300 K on 44 crystals that are bonded in three dimensions, it lay typically 13% above single crystals' measured values and 50% above polycrystals', and one in ten was off by a factor of 2. None of those was a metal or a magnet, or held hydrogen."}, "notes": ["The crystal is taken as perfectly ordered, and any mixing of its elements on one kind of site, as in a solid solution, would usually lower the conductivity, and greatly if their masses differ widely.", "The conductivity is a mean over directions, for the perfect lattice as it is at 0 K, whether or not that survives to this temperature.", "The force constants were fitted to the forces in 70 randomly displaced supercells, with Born charges found by perturbation theory with PBEsol+U, on the crystal as relaxed in that, with a U of 3.9 eV on Mn and 2.4 eV on V.", "The forces are those of the antiferromagnetic state that was calculated, at 0 K. Heat that the spins carry is left out, and so is their scattering of phonons. That scattering would lower the lattice's part, above all where the spins are disordered. In our test at 300 K, MnF₂, MnO and MnTe, and NiO and Fe₂O₃ with a U, came out at 0.7 to 1.4 times their measured conductivities, but Cr₂O₃ at 3.4 times.", "The strongest bonds set the cubic forces' share, which says little of a loosely held atom.", "The carriers' medians are weighted by the heat that each mode carries, and that of the free path needn't be the product of the other two. These medians follow whichever modes still carry the heat, so more scattering can raise them.", "The carriers' speed along a direction is only its part that way, and the figures that name no direction are of the mean.", "Branches are counted from the lowest at each wavevector.", "The phonons' mesh has 567 wavevectors, and a listed mode's share of the heat is that of all its equivalent wavevectors together. The modes nearest Γ also stand for the longer waves that the mesh misses, so their shares, and those of the lowest frequencies, depend on the mesh.", "Tunnelling between branches is in the conductivity, and is left out of the shares of the heat and of the medians.", "An element's sites are numbered in the order in which the structure lists them.", "The heat capacity and the diffusivity too are the vibrations' alone.", "Wavevectors q are in the reciprocal axes of the conventional cell.", "The remaining notes are on the crystal's structure and ground state.", "In our tests on oxides, the gap in r²SCAN with a U missed measured ones by 0.5 eV on average, and was about as often too wide as too narrow.", "r²SCAN+U can choose the wrong magnetic order, or give one to a crystal that really has none."], "values": {"conductivity_W_per_m_K": 6.3, "conductivity_by_axis_W_per_m_K": {"a": 7.2, "b": 6.7, "c": 6.8}, "principal_conductivities_W_per_m_K": [4.1, 6.1, 8.7], "isotopically_pure_conductivity_W_per_m_K": 6.3, "conductivity_in_100_nm_grains_W_per_m_K": 4.7, "conductivity_by_axis_within_one_100_nm_grain_W_per_m_K": {"a": 5.6, "b": 4.8, "c": 4.9}, "frequency_below_which_heat_is_carried_in_100_nm_grains_cm-1": {"50%": 95, "90%": 357}, "percent_of_heat_by_the_lowest_three_branches_in_100_nm_grains": 60, "lattice_thermal_diffusivity_mm2_per_s": 2.7, "isochoric_heat_capacity_MJ_per_m3_K": 2.33, "heat_carriers": {"median_free_path_nm": 20, "median_speed_km_per_s": 3.3, "median_lifetime_ps": 5.8, "percent_of_heat_capacity_that_carries_half_the_heat": 1.5}, "heat_carriers_along_the_best_direction": {"median_speed_km_per_s": 2.8, "median_lifetime_ps": 5.9, "percent_of_heat_capacity_that_carries_half_the_heat": 0.82}, "heat_carriers_along_the_worst_direction": {"median_speed_km_per_s": 1.9, "median_lifetime_ps": 6.2, "percent_of_heat_capacity_that_carries_half_the_heat": 1.0}, "frequency_below_which_heat_is_carried_cm-1": {"50%": 74, "90%": 320}, "percent_of_heat_by_frequency_cm-1": {"0 to 50": 27, "50 to 100": 37, "100 to 150": 12, "150 to 200": 6, "200 to 250": 4, "250 to 300": 3, "300 to 350": 3, "350 to 400": 2, "400 to 450": 2, "over 450": 4}, "percent_of_heat_by_branch": {"1": 21, "2": 27, "3": 22, "4": 4, "5": 3, "6": 2, "7 to 42": 22}, "modes_that_carry_the_most_heat": [{"branch": 3, "at": "q = (0, 1/9, 0)", "equivalent_wavevectors": 2, "frequency_cm-1": 47, "speed_km_per_s": 6.5, "lifetime_ps": 33, "percent_of_heat": 3.8}, {"branch": 2, "at": "q = (1/9, 0, −1/7)", "equivalent_wavevectors": 2, "frequency_cm-1": 38, "speed_km_per_s": 4.5, "lifetime_ps": 44, "percent_of_heat": 2.4}, {"branch": 2, "at": "q = (1/9, −1/9, 0)", "equivalent_wavevectors": 2, "frequency_cm-1": 40, "speed_km_per_s": 5.9, "lifetime_ps": 25, "percent_of_heat": 2.3}, {"branch": 1, "at": "q = (1/9, 0, 0)", "equivalent_wavevectors": 2, "frequency_cm-1": 18, "speed_km_per_s": 4.3, "lifetime_ps": 38, "percent_of_heat": 2.0}, {"branch": 3, "at": "q = (0, 1/9, −1/7)", "equivalent_wavevectors": 2, "frequency_cm-1": 67, "speed_km_per_s": 7.3, "lifetime_ps": 12, "percent_of_heat": 1.7}, {"branch": 3, "at": "q = (1/9, −1/9, 0)", "equivalent_wavevectors": 2, "frequency_cm-1": 57, "speed_km_per_s": 5.8, "lifetime_ps": 20, "percent_of_heat": 1.7}, {"branch": 3, "at": "q = (0, 0, 1/7)", "equivalent_wavevectors": 2, "frequency_cm-1": 41, "speed_km_per_s": 5.8, "lifetime_ps": 20, "percent_of_heat": 1.7}, {"branch": 3, "at": "q = (1/9, 0, 0)", "equivalent_wavevectors": 2, "frequency_cm-1": 50, "speed_km_per_s": 6.0, "lifetime_ps": 17, "percent_of_heat": 1.6}], "heat_capacity_weighted_anharmonic_linewidth_percent_of_frequency": 1.8, "cubic_forces_at_classical_thermal_displacements_percent_of_harmonic": 14, "four_phonon_percent_of_heat_carrying_phonons_scattering": 9, "tunnelling_percent_of_conductivity": 7}, "structure": {"cell": {"a": 5.041, "b": 5.091, "c": 7.235, "alpha": 109.17, "beta": 106.01, "gamma": 93.11}, "sites": [["Mn", "1a", 0, 0, 0], ["V", "1h", 0.5, 0.5, 0.5], ["P", "2i", 0.0772, 0.3747, 0.7471], ["O", "2i", 0.1463, 0.1391, 0.8281], ["O", "2i", 0.156, 0.6645, 0.9146], ["O", "2i", 0.2418, 0.3602, 0.5925], ["O", "2i", 0.2376, 0.6823, 0.3774], ["F", "2i", 0.3843, 0.1936, 0.263]], "relaxed_in": "r²SCAN+U (U = 1.7 eV on Mn and 1 eV on V)", "starting_structure": "a calculated one from the Materials Project"}, "ground_state": {"method": "r²SCAN+U", "program": "dft", "energy_above_hull_meV_per_atom": 18, "magnetic_order": "antiferromagnetic"}, "notes_on_the_results": {"notes": ["The direction of the lowest principal value lies 26° from the normal to a and b.", "The conductivity would be 10% higher without four-phonon scattering, and unchanged in the relaxation-time approximation.", "Our own correction for the longest sound waves, which phono3py's mesh samples poorly, gives 12% of the conductivity.", "The grains' walls are taken to scatter every phonon. The conductivity in grains includes 0.43 W/(m K) of tunnelling, which was calculated again with the walls' scattering added to the modes' widths. The values by axis within one grain include tunnelling.", "Tunnelling isn't calculated again for the mean values without four-phonon scattering and with one isotope of each element, but is held at 0.43 W/(m K).", "By the fitted force constants, the lowest optical mode at Γ is 113 cm⁻¹, with 51% of its kinetic energy on O (16% on O4 and 15% on O3), 29% on F and 20% on P; and the lowest mode of the waves that double the cell, at q = (1/2, 0, 1/2), is 51 cm⁻¹, with 38% of its kinetic energy on O (14% on O2 and 11% on O1), 29% on Mn and 16% on V. A mode can be low because its atoms are heavy, so these shares needn't show which atom is held most loosely.", "A separate calculation of its harmonic spectrum, by frozen waves, found no imaginary mode at its own wavevectors."]}, "run_times": {"this_property": ["Drawing of randomly displaced supercells: 4 s on 4 vCPUs (AMD EPYC).", "r²SCAN+U single point, 74 runs (spin-polarised): from 40 s (84 atoms, 12 k-points) to 3.5 min (140 atoms, 20 k-points) on 16 vCPUs (AMD EPYC), summing to 95 min.", "PBEsol+U single point, 3 runs (28 atoms, spin-polarised): from 12 s (32 k-points) to 24 s (120 k-points) on 16 vCPUs (AMD EPYC), summing to 49 s.", "PBEsol+U search for the lowest filling of the orbitals (28 atoms, 9 k-points, spin-polarised, light settings): 17 s on 4 vCPUs (AMD EPYC).", "PBEsol+U relaxation (28 atoms, 32 k-points, spin-polarised, 7 steps): 25 s on 16 vCPUs (AMD EPYC).", "PBEsol+U single point with band energies, 2 runs (28 atoms, 120 k-points, spin-polarised): 24 s (bands at 103 k-points) and 43 s (bands at 67 k-points) on 16 vCPUs (AMD EPYC).", "PBEsol+U DFPT permittivity and Born charges with their ground state (28 atoms, 72 k-points, further k-points of its own for the field's response, spin-polarised): 2.7 min on 16 vCPUs (AMD EPYC).", "phono3py and FourPhonon, phonon Boltzmann transport with three-phonon scattering and randomly sampled four-phonon processes, after a fit of force constants to given forces (14 atoms, 567 three-phonon q-points): 8.6 min on 16 vCPUs (AMD EPYC).", "Together these used 29 vCPU-hours."]}}